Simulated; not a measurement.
{"formula": "Sr2PtIrO6", "space_group": "C2/m", "property": "magnetic ground state among collinear orders", "method": {"name": "r²SCAN", "program": "dft", "known_error": "On insulators without a U in our tests, it told rightly whether a magnet has a net moment or is an antiferromagnet in 124 of 135, missed measured ordered moments by 0.4 μB on average, and gave an order to 9 of 22 that really have none. Its competing phases and elements may have used one too. Put on one zero, their energies agreed within 0.13 meV per atom in nine of ten, but about one magnetic run in fifty ended in another state."}, "notes": ["The moments are spins alone, and a site's is that within a sphere whose radius is about 0.4 of its atom's shortest bond. That holds only a third to three quarters of a 4d or 5d ion's spin.", "A label such as O1 counts that element's sites, in the structure's order.", "The values with spin–orbit coupling rest on a further run, with no atom moved and the spins started along c. All the others leave it out.", "The ground state's two gaps alone don't show whether spin–orbit coupling has inverted the bands.", "With spin–orbit coupling a gap in r²SCAN is usually too narrow, unless the bands are inverted, so it needn't be nearer the real one than the gap without.", "The magnetic orders were compared without spin–orbit coupling, which is strong on Ir, and can change which is lowest."], "caution": "Some of these results are doubtful; see the notes after them.", "structure": {"cell": {"a": 10.709, "b": 5.384, "c": 4.956, "beta": 108.01}, "sites": [["Sr", "4i", 0.2282, 0, 0.713], ["Pt", "2a", 0, 0, 0], ["Ir", "2d", 0, 0.5, 0.5], ["O", "4i", 0.3302, 0, 0.2305], ["O", "8j", 0.0747, 0.2473, 0.3046]], "relaxed_in": "r²SCAN", "starting_structure": "a calculated one from the Alexandria database"}, "values": {"magnetic_order": "antiferromagnetic", "kind_of_order_is_decided_in_this_method": true, "net_moment_μB_per_formula_unit": 0.0, "site_moments_μB": {"Ir": [0.97, -0.97], "O1": [0.31, -0.31], "O2": [0.09, -0.09]}, "with_spin_orbit": {"sizes_of_spin_moments_μB": {"Ir": 0.88, "O": {"from": 0.08, "to": 0.29}}}, "without_it_on_the_same_k_points": {"sizes_of_spin_moments_μB": {"Ir": 0.97, "O": {"from": 0.09, "to": 0.31}}}, "list_of_orders": [{"order": "the ground state's order (spins opposed in all of the Ir–Ir pairs at 4.97 Å, none at 5.38 Å and all at 6.00 Å)", "energy_meV_per_magnetic_atom": -18.9}, {"order": "spins opposed in all of the Ir–Ir pairs at 4.97 Å, none at 5.38 Å and none at 6.00 Å", "energy_meV_per_magnetic_atom": -17.5}, {"order": "spins opposed in none of the Ir–Ir pairs at 4.97 Å, none at 5.38 Å and all at 6.00 Å", "energy_meV_per_magnetic_atom": -5.3}, {"order": "parallel spins", "energy_meV_per_magnetic_atom": 0}]}, "ground_state": {"method": "r²SCAN", "program": "dft", "energy_above_hull_meV_per_atom": 35}, "notes_on_the_results": {"notes": ["By their coarse meshes of k-points, the list's energies can be several meV off.", "Spins are opposed in all of the Ir–Ir pairs at 4.96 Å and in none at 5.38 Å.", "This is the lowest state found from ten collinear starts. The list's distances and energies, per Ir, are from rougher runs with fewer k-points, on the structure relaxed from parallel spins. With the two compared states relaxed and with the full k-points, this state lies 19.3 meV per Ir below parallel spins. The list leaves out further states, from +3.4 up. In the list, the states at −5.3 and 0 are metals.", "Without a U, the gap in r²SCAN of a compound with moments on an open d shell can be several times too narrow."]}}